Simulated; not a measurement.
{"formula": "(H3O)Br·H2O", "space_group": "P2_1/c", "property": "orbital make-up of the electronic states", "method": {"name": "r²SCAN+rVV10, with Löwdin's projections of the states", "program": "our DFT code", "known_error": "In our tests on 61 crystals, our DFT code and VASP agreed within 0.05 eV on a centre and 1 point on a share nine times in ten, but another choice of orbitals often changes a share by 10 to 60% of itself, and typically moves a centre by 0.1 eV, or by 0.3 for an early metal's d and 0.7 for a metal's p."}, "notes": ["Our DFT code projects the states on free atoms' orbitals, made orthogonal by Löwdin's method, and our own script averages over energy, so counts and shares are approximate.", "A shell's centre is the mean energy of the middle 80% of its filled states, over all its element's atoms, and its marks are the means around their 10% and 90% points. Its count includes its share of the bonds, so a formally empty shell has one too.", "What a shell has below the lowest energy that is counted, as in the 2s bands of N, O and F, is left out, so its count can be short.", "Energies are from the valence-band top, and states are counted down to −12 eV. A shell may have gaps between its marks, so its centre is a mean and needn't be a level. Weight in a distant band can pull a mark far out, and the centre too.", "The shares of the highest filled and the lowest empty state are means over any states that are degenerate with them. Those within 0.3 eV can differ, since a flatter band nearby can outweigh that state.", "The rest of the states lies in shells that aren't named, such as most elements' outer s, or in no orbital, as between the atoms.", "These states are calculated without spin–orbit coupling, which would split Br 4p.", "The remaining notes are on the crystal's structure and ground state.", "In a crystal of molecules, the gap in r²SCAN+rVV10 was typically 35 to 45% narrower than by G₀W₀ in our tests."], "values": {"filled_shells": {"O 2p": {"electrons_per_atom": 5.0, "centre_eV": -5.54, "lower_mark_eV": -8.8, "upper_mark_eV": -2.0}, "H 1s": {"electrons_per_atom": 0.4, "centre_eV": -8.05, "lower_mark_eV": -8.9, "upper_mark_eV": -3.3}, "Br 4p": {"electrons_per_atom": 5.6, "centre_eV": -0.7, "lower_mark_eV": -1.5, "upper_mark_eV": -0.2}}, "shares_within_0.3_eV_of_the_valence_band_top_percent": {"Br 4p": 94, "O 2p": 4, "H 1s": 1, "the rest": 1}, "shares_within_0.3_eV_of_the_conduction_band_bottom_percent": {"H 1s": 63, "O 2p": 2, "Br 4p": 1, "the rest": 34}, "shares_of_the_highest_filled_state_percent": {"Br 4p": 95, "O 2p": 3, "H 1s": 1}, "shares_of_the_lowest_empty_state_percent": {"H 1s": 64, "O 2p": 2, "the rest": 34}}, "structure": {"cell": {"a": 4.067, "b": 12.213, "c": 6.961, "beta": 101.17}, "sites": [["O", "4e", 0.0895, 0.1198, 0.0368], ["O", "4e", 0.1516, 0.5551, 0.1944], ["H", "4e", 0.0342, 0.5928, 0.3413], ["H", "4e", 0.0823, 0.6419, 0.5795], ["H", "4e", 0.2337, 0.185, 0.0773], ["H", "4e", 0.2365, 0.6018, 0.1006], ["H", "4e", 0.2632, 0.0162, 0.6966], ["Br", "4e", 0.4493, 0.6721, 0.8421]], "relaxed_in": "r²SCAN+rVV10", "starting_structure": "a calculated one from the Materials Project"}, "ground_state": {"method": "r²SCAN+rVV10", "program": "our DFT code", "energy_above_hull_meV_per_atom": 3, "magnetic_order": "none"}, "run_times": {"this_property": ["Our DFT code, r²SCAN+rVV10 single point with density of states (32 atoms, 84 k-points, 560-point k-mesh for the density of states): 26 s on 16 vCPUs (AMD EPYC)."]}}